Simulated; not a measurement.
{"formula": "Sr3CaCoO6", "space_group": "R-3c", "property": "lattice thermal conductivity", "of": {"temperature_K": 600}, "method": {"name": "the phonons' Boltzmann equation with three-phonon, four-phonon and isotope scattering but none by spins, and wave-like tunnelling between branches, on forces from r²SCAN+U", "program": "The DFT code, phono3py 4.13 and FourPhonon 1.3, with our own scripts for the force constants", "known_error": "Our test against measurement left out runs that failed such a check."}, "notes": ["Sr and Ca are ordered here on sites with like surroundings, over which a real sample may mix them at random. The conductivity is the ordered model's. Scattering by disorder is left out, so the disordered alloy's may be several times lower, above all where it mixes unlike masses.", "Wavevectors q are in the reciprocal axes of the conventional cell.", "The remaining notes are on the crystal's structure and ground state.", "In our tests on oxides, the gap in r²SCAN with a U missed measured ones by 0.5 eV on average, and was about as often too wide as too narrow.", "r²SCAN+U can choose the wrong magnetic order, or give one to a crystal that really has none."], "caution": "Some of these results are doubtful; see the notes after them.", "structure": {"cell": {"a": 9.596, "c": 11.311}, "sites": [["Sr", "18e", 0.3661, 0, 0.25], ["Ca", "6a", 0, 0, 0.25], ["Co", "6b", 0, 0, 0], ["O", "36f", 0.0219, 0.1734, 0.3991]], "relaxed_in": "r²SCAN+U (U = 2.3 eV on Co)", "starting_structure": "a guess, made by putting other elements into another crystal's structure, and relaxing or resizing it with learned potentials"}, "values": {"conductivity_W_per_m_K": null}, "ground_state": {"method": "r²SCAN+U", "program": "dft", "energy_above_hull_meV_per_atom": 0, "magnetic_order": "ferromagnetic", "kind_of_order_is_decided_in_this_method": false}, "notes_on_the_results": {"notes": ["Those differ slightly, which adds to the error of any difference between the runs, and can by itself fail a check.", "The conductivity isn't settled, since the fitted force constants miss the cubic forces by 26.6%, where the limit is 25%. That is a failure of the fit, which in a magnet or a metal can come of the electrons changing their state as the atoms move.", "The solution itself came to 2.83 W/(m K), as a mean over directions. That and the figures below may be far off, and count as no values. The force constants were fitted to the forces in 64 randomly displaced supercells, with Born charges found by perturbation theory with PBEsol+U, on the crystal as relaxed in that, with a U of 3.32 eV on Co.", "By direction, the solution came to 2.47 W/(m K) in the plane of a and b, and 3.56 along c.", "The forces are those of the ferromagnetic state that was calculated, at 0 K. Its spins or orbitals then have less symmetry than the crystal, so the fit averages the force constants over their domains, and misses the harmonic forces by 0.8%. Heat that the spins carry is left out, and so is their scattering of phonons. That scattering would lower the lattice's part, above all where the spins are disordered. In our test at 300 K, MnF₂, MnO and MnTe, and NiO and Fe₂O₃ with a U, came out at 0.7 to 1.4 times their measured conductivities, but Cr₂O₃ at 3.4 times.", "The heat capacity is 2.88 MJ/(m³ K). In displacements as large as classical thermal motion's, the cubic forces are 20% of the harmonic ones. The strongest bonds set that figure, which says little of a loosely held atom. Over all the modes, most of which carry little heat, the phonons' widths are on average 4.4% of their frequencies. Four-phonon collisions make 7% of the scattering of those that carry the heat.", "Half of the heat is carried by phonons below 75 cm⁻¹, and nine tenths below 244, in a spectrum that reaches 565. Half is carried by free paths of over 11 nm, in modes that hold 0.87% of the heat capacity. Half is carried by phonons that are faster than 3.3 km/s, and half by those that live longer than 2.4 ps. These medians follow whichever modes still carry the heat, so more scattering can raise them.", "By frequency, in steps of 50 cm⁻¹ from zero, the shares of the heat are 31, 35, 12, 5, 7, 1, 3 and 2%, with 4% above 400. By branch, counted from the lowest at each wavevector, the first 6 carry 19, 22, 25, 3, 2 and 1%, and the other 60 together 29%.", "These are the 8 modes with the largest shares of the heat on this mesh of 375 wavevectors, each with its number of equivalent wavevectors, its frequency, speed and lifetime, and their joint share: branch 3 at q = (1/5, 0, 0), ×6, 49 cm⁻¹, 6.0 km/s, 11 ps, 7.7%; branch 3 at q = (0, 0, 1/5), ×2, 41 cm⁻¹, 6.7 km/s, 17 ps, 3.6%; branch 1 at q = (1/5, 0, 0), ×6, 27 cm⁻¹, 3.4 km/s, 16 ps, 3.5%; branch 2 at q = (1/5, 0, 1/5), ×6, 39 cm⁻¹, 3.8 km/s, 13 ps, 2.8%; branch 2 at q = (0, 1/5, 1/5), ×6, 39 cm⁻¹, 3.7 km/s, 13 ps, 2.8%; branch 3 at q = (0, 1/5, 1/5), ×6, 61 cm⁻¹, 5.8 km/s, 5.0 ps, 2.6%; branch 3 at q = (1/5, 0, 1/5), ×6, 60 cm⁻¹, 5.8 km/s, 4.9 ps, 2.6%; branch 2 at q = (1/5, 0, 0), ×6, 29 cm⁻¹, 3.5 km/s, 9.7 ps, 2.3%. The modes nearest Γ also stand for the longer waves that the mesh misses, so their shares, and those of the lowest frequencies, depend on the mesh.", "It would be 7% higher without four-phonon scattering, the same with one isotope of each element, and the same by relaxation times. Tunnelling between modes gives 22% of it, or 0.61 W/(m K), which is left out of the shares of the heat above. Our own correction for the longest sound waves, which phono3py's mesh samples poorly, gives 11% of the conductivity. In grains of 100 nm, whose walls scatter every phonon, it is 2.44 W/(m K), or 86% as much. That includes 0.61 W/(m K) of tunnelling, which was calculated again with the walls' scattering added to the modes' widths. Of the heat in those grains, tunnelling aside, half is carried below 87 cm⁻¹ and nine tenths below 309, and the lowest three branches carry 60%. With tunnelling, the conductivity within such a grain is 2.08 W/(m K) along a, 2.08 along b and 3.14 along c. Tunnelling isn't calculated again for the mean values without four-phonon scattering and with one isotope of each element, but is held at 0.61 W/(m K).", "By the fitted force constants, the lowest optical mode at Γ is 116 cm⁻¹, moving the atoms mostly perpendicular to c, with 99% of its kinetic energy on Sr; and the lowest mode of the waves that double the cell, at q = (1/2, 0, 1/2), is 78 cm⁻¹, moving the atoms mostly perpendicular to c, with 66% of its kinetic energy on Sr, 15% on O and 10% on Ca. A mode can be low because its atoms are heavy, so these shares needn't show which atom is held most loosely.", "At 600 K its phonons are strongly damped. Heat then also shifts their frequencies, which is left out, and can change the value by a third or more.", "A separate calculation of its harmonic spectrum, by frozen waves, found no imaginary mode at its own wavevectors.", "The remaining notes are on the crystal's structure and ground state.", "The magnetic order is undecided, since the lowest states are too close to rank with confidence.", "The gap depends on the order: in r²SCAN+U and on the same k-points, another state, with opposed spins and no net moment, has a gap that is 0.11 eV wider."]}, "run_times": {"this_property": ["Drawing of randomly displaced supercells: 3 s on 4 vCPUs (Intel Xeon).", "r²SCAN+U single point, 64 runs (spin-polarised): from 42 s (66 atoms, 12 k-points) to 10 min (110 atoms, 9 k-points) on 16 vCPUs (AMD EPYC), summing to 4.2 h.", "r²SCAN+U single point, with its SCF unconverged, 3 runs (spin-polarised): from 13 min (88 atoms, 2×2×2 k-mesh) to 27 min (110 atoms, 9 k-points) on 16 vCPUs (AMD EPYC), summing to 62 min.", "r²SCAN+U single point, 3 runs (spin-polarised): from 26 min (88 atoms, 2×2×2 k-mesh) to 77 min (110 atoms, 2×2×2 k-mesh) on 32 vCPUs, summing to 2.9 h.", "r²SCAN+U single point (88 atoms, 4 k-points, spin-polarised): 27 min on 16 vCPUs (AMD EPYC).", "PBEsol+U single point, 4 runs (22 atoms, spin-polarised): from 13 s (16 k-points, light settings) to 25 s (32 k-points) on 4 vCPUs (AMD EPYC), summing to 72 s.", "PBEsol+U search for the lowest filling of the orbitals, 2 runs (22 atoms, 12 k-points, spin-polarised, light settings): 12 s to 2.0 min each on 4 vCPUs (AMD EPYC).", "PBEsol+U relaxation, 2 runs (22 atoms, spin-polarised): 24 s (128 k-points, 2 steps) and 30 s (32 k-points, 7 steps) on 16 vCPUs (AMD EPYC).", "PBEsol+U single point with band energies, 2 runs (22 atoms, 128 k-points, spin-polarised): 22 s (bands at 26 k-points) and 33 s (bands at 89 k-points) on 16 vCPUs (AMD EPYC).", "PBEsol+U DFPT permittivity and Born charges with their ground state (22 atoms, 80 k-points, further k-points of its own for the field's response, spin-polarised): 4.1 min on 16 vCPUs (AMD EPYC).", "phono3py and FourPhonon, phonon Boltzmann transport with three-phonon scattering and randomly sampled four-phonon processes, after a fit of force constants to given forces (22 atoms, 375 three-phonon q-points): 5.0 min on 16 vCPUs (AMD EPYC).", "Together these used 187 vCPU-hours."]}}